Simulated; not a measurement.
{"formula": "Ce2IrIn8", "space_group": "P4/mmm", "property": "surface energy and work function", "of": {"face": "(1 0 0)", "terminations": ["Ce2IrIn3, with 5 In at 2.35 Å beneath it as cut", "5 In, with Ce2IrIn3 at 2.35 Å beneath it as cut"]}, "method": {"name": "r²SCAN on a slab", "program": "dft", "known_error": "In our r²SCAN tests on four faces of Fe and Ni, work functions were 0.25 to 1.0 eV too low, and Fe's mean surface energy matched measurement; other magnets' are untested."}, "notes": ["The slab was started in the crystal's magnetic order, and no other was tried at the face.", "Its f electrons can settle in other orbitals than the crystal's, which isn't checked directly. In our tests that moved a metal's surface energy by about 0.1 J/m², and made an oxide's far too high.", "The surface stress is rough: in our test on one face of a metal, it went from 0.8 to 1.9 N/m with the mesh and the thickness.", "The moments are sizes, for each element's outermost atoms, however deep those lie. Each is within a sphere whose radius is about 0.4 of its atom's shortest bond, so a change in that bond at the face changes the value by that alone.", "The cut breaks 17.4 In–In (3.26 to 3.34 Å), 13.9 Ce–In (3.27 to 3.33 Å) and 3.5 Ir–In (2.77 Å) bonds per nm², for the two new faces together.", "The slab's two sides differ, so its energy and stress are their means, and any pair of numbers is in the order of the terminations.", "The slab is bare and stoichiometric. A learned potential (PET-OMat) chose its cut and starting positions, from which r²SCAN relaxed it, with its middle held. A reconstruction may have been missed, and no other thickness was tried.", "The values leave out spin–orbit coupling.", "The remaining notes are on the crystal's structure and ground state.", "r²SCAN leaves the 4f electron of trivalent Ce at the Fermi level, which can make an insulator a metal. A partly filled 4f shell has several states in r²SCAN, and a calculation can end in one that is up to 0.1 eV per atom above the lowest.", "r²SCAN can give a metal moments that are too large, or that the real one lacks, and can choose the wrong order."], "caution": "Some of these results are doubtful; see the notes after them.", "values": {"mean_surface_energy_J_per_m2": 0.96, "work_function_eV": [3.51, 4.26], "mean_tensile_surface_stress_averaged_over_directions_N_per_m": 1.2, "outer_atoms_move_out_from_slab_middle_A": [{"Ce": 0.02, "Ir": -0.17, "In": {"least": -0.16, "greatest": 0.17}}, {"In": 0.03}], "moment_within_spheres_of_topmost_atoms_μB": [{"Ce": 1.08}, {"Ce": 0.96}], "their_moment_within_spheres_in_the_crystal_μB": [{"Ce": 0.96}, {"Ce": 0.96}]}, "structure": {"cell": {"a": 4.705, "c": 12.192}, "sites": [["Ce", "2g", 0, 0, 0.3063], ["Ir", "1a", 0, 0, 0], ["In", "2e", 0, 0.5, 0.5], ["In", "2h", 0.5, 0.5, 0.3057], ["In", "4i", 0, 0.5, 0.1204]], "relaxed_in": "r²SCAN", "starting_structure": "a measured one from the Crystallography Open Database", "slab": {"atoms": 66, "thickness_A": 14.1, "surface_cell": {"a": 9.41, "b": 13.07, "gamma": 111.1}}}, "ground_state": {"method": "r²SCAN", "program": "dft", "energy_above_hull_meV_per_atom": 0, "magnetic_order": "antiferromagnetic"}, "notes_on_the_results": {"notes": ["Those differ slightly, which adds to the error of any difference between the runs, and can by itself fail a check."]}, "run_times": {"this_property": ["The learned potential PET-OMat, first guess at the structure, which DFT may not use (22 atoms): 9 s on 4 vCPUs (AMD EPYC).", "The learned potential PET-OMat, screening and relaxations of candidate slabs, 3 runs (at most 96 atoms): from 37 s (1 face) to 4.2 min (10 faces) on 16 vCPUs (AMD EPYC), summing to 5.5 min.", "r²SCAN relaxation in a fixed cell (44 atoms, 18 k-points, spin-polarised, cell with vacuum, 7 steps): 9.6 min on 16 vCPUs (AMD EPYC).", "r²SCAN single point, 4 runs (spin-polarised): from 1.8 min (22 atoms, 504 k-points) to 10 min (44 atoms, 36 k-points, cell with vacuum) on 16 vCPUs (AMD EPYC), summing to 18 min.", "r²SCAN relaxation in a fixed cell (22 atoms, 36 k-points, spin-polarised, cell with vacuum, 4 steps): 12 min on 16 vCPUs (AMD EPYC).", "r²SCAN relaxation in a fixed cell (66 atoms, 16 k-points, spin-polarised, cell with vacuum, 7 steps): 6.1 h on 32 vCPUs (Intel Xeon).", "r²SCAN single point (22 atoms, 81 k-points, spin-polarised, cell with vacuum): 6.9 min on 16 vCPUs (AMD EPYC).", "r²SCAN single point (66 atoms, 36 k-points, spin-polarised, cell with vacuum): 97 min on 32 vCPUs (AMD EPYC).", "r²SCAN relaxation in a fixed cell, with its SCF unconverged (66 atoms, 16 k-points, spin-polarised, cell with vacuum): 1.9 h on 16 vCPUs (AMD EPYC).", "r²SCAN single point, with its SCF unconverged (66 atoms, 36 k-points, spin-polarised, cell with vacuum): 76 min on 32 vCPUs (AMD EPYC).", "r²SCAN single point, out of memory (66 atoms, 36 k-points, spin-polarised, cell with vacuum): 4 s on 32 vCPUs (AMD EPYC).", "Together these used 331 vCPU-hours.", "These runs were for 3 cuts of its faces together."]}}